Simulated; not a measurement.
{"title": "Cl* → Cl(g), at a surface As adatom on GaAs(111)B-2×2", "sort": "desorption of a radical", "process": "epitaxy on GaAs from the vapour, or its doping, pretreatment or contamination", "equation": "Cl* → Cl(g)", "surface": "GaAs(111)B-2×2: one As trimer and one rest atom in each 2×2 unit. It is clean but for the reacting site. The site is two atoms of one trimer (As and As), of which the first bears Cl and the second nothing. The step takes place at the first of those two atoms. In the equation, * marks a group on the surface.", "series": [{"series": "desorption of a radical, as the reaction changes (crystal: GaAs; face: (111)B-2×2; cover of the other sites: none; other atom's group: nothing; at a surface As adatom)", "what_changes": "the reaction", "here": "Cl* → Cl(g)"}, {"series": "desorption of a radical, as the face changes (reaction: Cl* → Cl(g); crystal: GaAs; cover of the other sites: none; other atom's group: nothing)", "what_changes": "the face", "here": "(111)B-2×2, at a surface As adatom"}, {"series": "desorption of a radical, as the crystal changes (reaction: Cl* → Cl(g); face: (111)B-2×2; cover of the other sites: none; other atom's group: nothing; at a surface As adatom)", "what_changes": "the crystal", "here": "GaAs"}], "method": {"slab": "The slab has 6 atomic layers, and was built at the bulk's r²SCAN+rVV10 lattice constants. Its lowest two layers are held, as is the underside's ending of H on three dangling bonds in four and AsH₃ on the fourth. The top's reconstruction and cover were chosen, and weren't tested against others. For this record DFT relaxed all but the 45 held atoms of the slab's 103 (Ga₃₆As₄₈H₁₈Cl), in a periodic cell of 13.83 by 13.83 Å at 60° (1.66 nm²) that is 27.5 Å high.", "dft": "Plane-wave PAW DFT in our DFT code, with a cutoff of 510 eV (around which the plane waves fade out), a 2×2 mesh of k-points shifted from Γ by 0.5 and 0.5 of a step, Gaussian smearing of 0.02 eV and a dipole correction. Each gas is one molecule in a box, at the same cutoff. Structures were converged on r²SCAN+rVV10's own forces, to 0.03 eV/Å unless a doubt says otherwise, by our optimiser, in which a learned potential only chooses the next point. Each energy is then a single point with a search for lower electronic states, magnetic ones included. The values in HSE06-D3(BJ), rev-vdW-DF2, RPBE and ωB97M-V are such single points on r²SCAN+rVV10's structures, and not those methods' own minima or saddles. RPBE has no dispersion term, so can put a state that dispersion binds, as it does a large adsorbed molecule, far too high.", "search": "Where a state's sites or forms were searched, that was done with the potential PET-MAD (PET-MAD-S 1.6, learned from r²SCAN without spin), with D3(BJ) added. DFT relaxed the lowest few, and its lowest is given, passing over any that were seen to have split or swapped atoms. A lower form may exist.", "warnings": "The optimiser's points go through the program's interface for dynamics, which can warn of a trajectory's energy whenever the search jumps to an unrelated structure. A real change of electronic state at a given structure shows against its single point, and is then listed as a doubt."}, "known_errors": ["Too few measurements were found to check this sort of step. Against the measured barrier to methyl's desorption from GaAs(001), whose face and coverage needn't be ours, r²SCAN+rVV10 was 0.37 eV too low (19% of its size). On the same structures the error was 0.26 eV (13%) in HSE06-D3(BJ), 0.36 eV (18%) in rev-vdW-DF2, 0.74 eV (38%) in RPBE.", "On our structures, mostly of non-metals, VASP's single points repeated 133 of r²SCAN+rVV10's barriers to 0.008 eV on average (1% of their mean size), and 159 reaction energies to 0.012 eV (1%). A finer k-mesh moved such values by under 0.01 eV on average (under 1%), and by 0.17 eV at most.", "Energies are electronic ones, extrapolated to no smearing, with no zero-point, thermal or entropy terms and no spin–orbit coupling. They hold for this slab and coverage, and the slab's size wasn't varied for this case."], "values": [{"quantity": "desorption energy", "definition": "The energy that it takes to break the As–Cl bond and carry the radical to the gas, with the surface relaxed before and after. No path between the two was calculated.", "eV": {"r²SCAN+rVV10": 1.55, "HSE06-D3(BJ)": 1.47, "rev-vdW-DF2": 1.64, "RPBE": 1.38}, "agreement": "The slab's 3 methods with dispersion agree on the sign, and span 0.17 eV, or 11% of r²SCAN+rVV10's value. RPBE, without dispersion, has the same sign as r²SCAN+rVV10."}], "states": {"about": "All of these are r²SCAN+rVV10's, unless a key names another method. An atom's number is its place in the cell, and a bonded neighbour is any atom within about 1.3 times the sum of the covalent radii, which at a saddle can be a mere contact. Bader's charges are left out where their basins were doubtful, and on a slab with covalent bonds between like atoms, where their signs can mislead. Löwdin's are on another scale, and are too positive by the electrons that their orbitals miss, as their mean shows. Atoms' moments are Hirshfeld's. A slab's gap and edges are those of the whole thin slab at its k-points, surface states and underside included, so they aren't the material's own. Those points omit Γ, so they can overstate even the slab's gap, and serve only to compare states. The dipole is the whole cell's, and is positive where its positive end is on top.", "each": [{"state": "the surface before", "formula": "Ga₃₆As₄₈H₁₈Cl", "forms_relaxed_by_dft": 2, "bonded_neighbours_Å": {"As97": "Cl103 2.25, As98 2.47, As99 2.47, As4 2.94", "Cl103": "As97 2.25"}, "loewdin_charges_e": {"As97": 0.35, "Cl103": -0.25, "mean of all atoms": 0.03}, "moments_muB": {"cell": 1.0, "As4": 0.45, "Cl103": 0.11, "As97": 0.11}, "gap_eV": {"r²SCAN+rVV10": 0.62, "HSE06-D3(BJ)": 0.98}, "band_edges_from_the_vacuum_eV": {"r²SCAN+rVV10": {"highest_filled": -5.57, "lowest_empty": -4.95}, "HSE06-D3(BJ)": {"highest_filled": -5.76, "lowest_empty": -4.78}}, "dipole_e_Å": -1.8, "positions_Å": "As4 8.06 1.98 16.14; As97 8.72 3.17 18.75; As98 10.87 4.36 18.56; As99 8.72 5.63 18.55; Cl103 8.69 3.13 20.99"}, {"state": "the surface after", "formula": "Ga₃₆As₄₈H₁₈", "forms_relaxed_by_dft": 2, "bonded_neighbours_Å": {"As97": "As4 2.45, As98 2.48, As99 2.49"}, "loewdin_charges_e": {"As97": 0.08, "mean of all atoms": 0.03}, "gap_eV": {"r²SCAN+rVV10": 1.77, "HSE06-D3(BJ)": 2.16}, "band_edges_from_the_vacuum_eV": {"r²SCAN+rVV10": {"highest_filled": -5.3, "lowest_empty": -3.53}, "HSE06-D3(BJ)": {"highest_filled": -5.48, "lowest_empty": -3.32}}, "dipole_e_Å": -1.54, "positions_Å": "As4 8.11 2.07 16.18; As97 8.51 2.75 18.50; As98 10.66 4.00 18.50; As99 8.51 5.24 18.50"}, {"state": "Cl in the gas", "formula": "Cl", "bonded_neighbours_Å": {"Cl1": "none"}, "loewdin_charges_e": {"Cl1": 0.01, "mean of all atoms": 0.01}, "moments_muB": {"molecule": 1.0, "Cl1": 1.0}}]}, "run_times": ["relaxations with the learned potential PET-MAD and D3(BJ), 2 runs (102 to 103 atoms): 36 to 43 s each on 8 vCPUs (AMD EPYC, Intel Xeon).", "r²SCAN+rVV10 relaxation in our DFT code, with the learned potential PET-MAD choosing the steps, 2 runs (103 atoms): 917 to 1,274 s each on 32 vCPUs (AMD EPYC, Intel Xeon).", "r²SCAN+rVV10 single point in our DFT code, with a search for lower electronic states, 2 runs (103 atoms): 151 to 381 s each on 32 vCPUs (AMD EPYC, Intel Xeon).", "rev-vdW-DF2 single point in our DFT code, with a search for lower electronic states (103 atoms): 406 s on 32 vCPUs (Intel Xeon).", "RPBE single point in our DFT code, with a search for lower electronic states (103 atoms): 139 s on 32 vCPUs (AMD EPYC).", "HSE06-D3(BJ) single point in our DFT code, with a search for lower electronic states (103 atoms): 36 s on one H100.", "r²SCAN+rVV10 relaxation in our DFT code, with the learned potential PET-MAD choosing the steps, 2 runs (102 atoms): 153 to 184 s each on 16 vCPUs (Intel Xeon).", "r²SCAN+rVV10 single point in our DFT code, with a search for lower electronic states, 2 runs (102 atoms): 279 to 321 s each on 16 vCPUs (AMD EPYC, Intel Xeon).", "rev-vdW-DF2 single point in our DFT code, with a search for lower electronic states (102 atoms): 183 s on 16 vCPUs (Intel Xeon).", "RPBE single point in our DFT code, with a search for lower electronic states (102 atoms): 136 s on 16 vCPUs (AMD EPYC).", "HSE06-D3(BJ) single point in our DFT code, with a search for lower electronic states (102 atoms): 1,056 s on 32 vCPUs (Intel Xeon).", "ωB97M-V single point in our DFT code, with a search for lower electronic states (102 atoms): 4,492 s on 32 vCPUs (Intel Xeon).", "r²SCAN+rVV10 relaxation of a molecule in our DFT code, with the learned potential PET-MAD choosing the steps (1 atoms): 79 s on 8 vCPUs (AMD EPYC).", "r²SCAN+rVV10 single point of a molecule in our DFT code, with a search for lower electronic states (1 atoms): 112 s on 8 vCPUs (AMD EPYC).", "rev-vdW-DF2 single point of a molecule in our DFT code, with a search for lower electronic states (1 atoms): 89 s on 8 vCPUs (AMD EPYC).", "RPBE single point of a molecule in our DFT code, with a search for lower electronic states (1 atoms): 29 s on 8 vCPUs (AMD EPYC).", "HSE06-D3(BJ) single point of a molecule in our DFT code, with a search for lower electronic states (1 atoms): 28 s on 8 vCPUs (AMD EPYC).", "ωB97M-V single point of a molecule in our DFT code, with a search for lower electronic states (1 atoms): 81 s on 8 vCPUs (AMD EPYC)."]}